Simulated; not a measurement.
{"film": "amorphous In–Ga oxide (In:Ga = 2:1)", "defect": "one added H", "series": "Added H atoms in amorphous In–Ga oxide (In:Ga = 2:1), from site to site", "method": "Plane-wave PAW DFT in our DFT code, at the one k-point (¼, ¼, ¼) and at the film's own fixed lattice. r²SCAN found the structures, with the middle of a smooth cutoff at 330 eV in the searches and then at 540 eV. HSE06, DD-PBE0 and HISS are single points at those structures, at 510 eV. DD-PBE0 has 1/ε∞ = 0.259 of exact exchange, by the film's calculated ε∞, and HISS is a double range-separated hybrid. An even number of electrons was relaxed without spin, and then tested for a lower magnetic state in r²SCAN, but in the hybrids only at saddles with a narrow gap. \"HSE06, relaxed\" is no single point, but has each structure converged again in HSE06. At each charge DFT relaxed starting structures about the site, and for a full shell that stayed there a learned potential proposed more. The lowest form at the site was taken, which needn't be the lowest in the cell. Where hops were searched, it then settled, step by step, into any lower minimum that it reaches with its electrons kept, either over less than 0.2 eV or, if that minimum is no hop away, by a way no higher than its lowest hop. Values are for the settled form unless they say otherwise. H was searched throughout one sphere, of radius 3.5 Å about an O, so its forms lie at different places. At +1 it's a hydroxyl. At −1 it was searched as H⁻ on metal, and separately as a hydroxyl beside two electrons that metals trap within 4.2 Å of the H, and a level takes the lower of those in each method unless it says otherwise. That second search mostly began by drawing two metals together as the O between them made way. It had no learned potential, hops or settling, so how fast its form arises is unknown, and charge 0 wasn't started from it. A hop moves an O or H by over 1.5 Å to another site, or changes what an H is bonded to. It keeps any trapped electrons at every minimum and saddle on its way, and in r²SCAN has a barrier back of at least 0.15 eV. Its barrier is r²SCAN's highest saddle over the start, with no zero-point energy or correction for images. Where it has several, those within 0.1 eV of that one were tested too, and some lower ones, as where its prefactor is large. Its rate adds the waiting time over any of them that lengthens the wait by a quarter or more in some method. An untested one may still be the slowest. A rate is along that one way, and counts no time in any minimum but the start. A hop's end may fall further. A single hop may be undone, so these aren't the activation energies of diffusion. Climbing-image nudged elastic bands (NEBs) ran towards the likeliest neighbouring minima. A saddle was sought at each hump, and any that converged was relaxed down both sides, until saddles, or NEBs with no hump, joined the two ends, or a few rounds had run. The lowest hops found are given, with each sort of end in turn. Rates are from harmonic transition-state theory with quantum modes and no thermal expansion, times Skodje and Truhlar's tunnelling factor for a parabolic barrier. A prefactor is one saddle's rate divided by exp(−barrier/kT), so it includes the zero-point energy, which the barrier leaves out. Every method's rate has r²SCAN's prefactor, in which any other mode within 15 cm⁻¹ of zero counts as 15. The modes are the whole cell's, at the lower cutoff. Structures and charges are r²SCAN's. In, Ga and Zn count as bonded to O within 2.65, 2.35 and 2.5 Å, and to H within 2.45, 2.2 and 2.25. A bond to O is broken or made if it passes that by 0.15 Å on both sides. Coordinates are in Å from the O, the vacant site, the H or the middle of two H.", "film's_making": "The film is modelled by 8 cubic, periodic and stoichiometric cells of 180 atoms, with no surface and no hydrogen of their own. A learned potential cooled each from a melt, at 10 K/ps from 1,900 to 700 K, at no pressure. r²SCAN relaxed the cells to zero pressure, though a cube keeps a shear stress of about 1 GPa, and aged them: it put a vacancy (neutral, and +2) or a proton at each O, or a hydride beside each metal atom, relaxed, undid that and relaxed again, and kept any form that was over 0.04 eV lower with no O–O or metal–metal bond. A wider search can still find lower ones. A sputtered or ALD film isn't made so, and its structure may differ.", "known_errors": "At 34 sites r²SCAN's search was repeated with twice the effort and another seed. Of their 50 lowest barriers, 37 stayed within 0.05 eV. The rest moved by a median of 24%, and three several-fold, mostly as the defect began in another form. At the full cutoff and with opposite finite differences, 12 hops' r²SCAN prefactors moved by 0.08 of a decade (root mean square; 20%), but the harmonic approximation itself wasn't tested. Converged again in cells eight times as large, in r²SCAN at the lower cutoff, 61 barriers moved by 0.10 eV (root mean square; 12% of their mean), and most where the defect rearranges the film widely. Nine more had saddles whose filled level lay over r²SCAN's conduction edge or within 0.3 eV of it, and at least four of those ionised. Even with their electrons kept at the defect, the nine fell by 25% on average (17% in HSE06 at those structures), and two by over 75%. At the same structures, 31 r²SCAN barriers differed in VASP by 0.05 eV (root mean square; 6%). Against the RPA at the same structures, 36 barriers of defects with H were on average 12% lower in r²SCAN, and 7 to 8% in HSE06 and DD-PBE0, while HISS's scattered by 12%. For 24 of bare vacancies, the root mean square difference was 5% in HSE06 and DD-PBE0, 10% in r²SCAN and 14% in HISS. ", "lab_check": "We found no measurement of single hops in a film, or of H⁻'s, so only H⁺'s long-range diffusion was tested. For H⁺ in crystalline In₂O₃, HSE06's diffusivity at 450 °C was 6 times the measured one, within our bar of 30 times, but its activation energy was 44% (0.21 eV) too high, which misses our bar of 25%. In amorphous InGaZnO₄, HSE06's diffusivity (a geometric mean of eight cells) was off from four measured ones by a factor of 12 (from the logarithms' root mean square), within the bar of 30, being about 12 times too low at 100 °C and 19 times too high at 400. Its activation energy was 54% (0.44 eV) over the slope through those four, which misses the bar of 25%, and the other methods' were 46 to 68% over. The search was widened after the first comparison, in which HSE06 had a factor of 14 and 61%. The four are from one study, by way of a later paper's figure, of films rich in H whose ratio we took to be 1:1:1, and don't lie on one line: deuterium's slope up to 200 °C is 0.89 eV, and H's from 300 °C is 1.29. In crystalline ZnO, where we set no bar as measured slopes disagree, HSE06's diffusivity at 300 °C was about 85 times two measured ones, which traps may lower. Models of films' anneals and transistors' drift that were built on like calculations have missed their tests against measurements.", "cell": {"atoms": "In48 Ga24 O108", "side_Å": 13.19, "film's_density_g/cm³": 6.44}, "site": "cell 4, site 85, an O that was chosen at random, apart from its cell's others", "charges": [{"charge": "+1", "start": {"hydrogen_is": "a hydroxyl", "hydrogen": [{"nearest_O_Å": 0.986, "next_O_Å": 1.98, "between_those_O_Å": 2.95, "nearest_O's_metals": "In at 2.15 Å (5 O), In at 2.20 Å (6 O), In at 2.25 Å (6 O)", "Bader_charge_e": 0.61}]}, "search": "18 relaxations at neighbouring places, 28 NEBs and 27 saddles", "hops": [{"hop": "the proton moves to another O", "saddles_on_the_way": 1, "H_moves_Å": [0.85], "film's_change": {"furthest_move": "In by 0.16 Å"}, "saddle": {"its_unstable_mode_moves_most": "H", "hydrogen": [{"nearest_O_Å": 1.23, "next_O_Å": 1.27, "between_those_O_Å": 2.49, "nearest_O's_metals": "Ga at 1.96 Å (5 O), In at 2.15 Å (5 O), In at 2.24 Å (6 O)", "Bader_charge_e": 0.61}], "atoms_within_3.5_Å_of_the_moving_H_xyz": "H 0.00 0.00 0.00; O -0.95 0.70 -0.34; O 0.96 -0.70 0.43; O -0.82 -1.51 -1.70; O 1.56 0.85 -1.86; Ga -2.32 -0.48 -1.08; In -1.90 0.85 1.58; In 0.93 -0.16 2.48; O 0.04 1.75 2.05; Ga 0.55 -0.60 -2.64; O -1.05 -0.89 2.41; In -0.06 2.20 -1.75; In 2.85 -0.24 -0.55; In 1.04 -2.84 -0.17; O 1.98 -1.83 -1.84; O -3.35 -0.32 0.60; O -0.57 0.85 -3.32", "imaginary_wavenumber_cm⁻¹": 1040}, "end": {"hydrogen_is": "a hydroxyl", "hydrogen": [{"nearest_O_Å": 1.003, "next_O_Å": 1.79, "between_those_O_Å": 2.79, "nearest_O's_metals": "Ga at 2.00 Å (5 O), In at 2.19 Å (5 O), In at 2.29 Å (6 O)", "Bader_charge_e": 0.62}]}, "end_over_the_start_eV": {"r²SCAN": 0.12, "HSE06": 0.13, "DD-PBE0": 0.13, "HISS": 0.15, "HSE06, relaxed": 0.12}, "barrier_eV": {"r²SCAN": 0.28, "HSE06": 0.33, "DD-PBE0": 0.34, "HISS": 0.43, "HSE06, relaxed": 0.33}, "barrier's_range_across_methods": {"eV": 0.15, "percent_of_their_mean": 43}, "repeats": [{"method": "r²SCAN in VASP 6.6.1, with its usual PAW potentials (In_d, Ga_d, Zn, O and H), at 600 eV and at the same k-point and structures. Where a filled level lies within 0.5 eV of the conduction edge, the lower of a singlet and a triplet is taken. A charged cell's PBEsol start warns of BRMIX, as it begins from neutral atoms.", "barrier_eV": 0.24}], "zero-point_change_eV": -0.14, "rates": {"100 °C": {"prefactor_THz": 330.0, "log10_of_the_rate_per_second": {"r²SCAN": 10.7, "HSE06": 10.1, "DD-PBE0": 9.9, "HISS": 8.7, "HSE06, relaxed": 10.1}, "range_in_decades": 2.0, "H's_rate_over_D's": 2.6}, "250 °C": {"prefactor_THz": 120.0, "log10_of_the_rate_per_second": {"r²SCAN": 11.4, "HSE06": 10.9, "DD-PBE0": 10.8, "HISS": 9.9, "HSE06, relaxed": 10.9}, "range_in_decades": 1.4, "H's_rate_over_D's": 2.2}, "400 °C": {"prefactor_THz": 70.0, "log10_of_the_rate_per_second": {"r²SCAN": 11.7, "HSE06": 11.4, "DD-PBE0": 11.3, "HISS": 10.6, "HSE06, relaxed": 11.4}, "range_in_decades": 1.1, "H's_rate_over_D's": 2.0}}}, {"hop": "the proton moves to another O", "saddles_on_the_way": 1, "H_moves_Å": [2.87], "film's_change": {"furthest_move": "In by 1.35 Å", "move_over_0.5_Å": "1 In", "bonds_broken": "1 In–O", "bonds_made": "2 In–O"}, "saddle": {"its_unstable_mode_moves_most": "H", "hydrogen": [{"nearest_O_Å": 1.19, "next_O_Å": 1.25, "between_those_O_Å": 2.36, "nearest_O's_metals": "Ga at 1.83 Å (4 O), In at 2.23 Å (5 O), In at 2.26 Å (5 O)", "Bader_charge_e": 0.61}], "atoms_within_3.5_Å_of_the_moving_H_xyz": "H 0.00 0.00 0.00; O -0.79 0.04 0.89; O 1.19 0.05 -0.39; In 1.18 0.97 1.51; Ga -1.16 -1.67 1.40; In 1.28 -2.00 -1.13; O -0.77 -0.45 -2.55; In -1.81 1.98 0.45; O 0.22 -2.73 0.72; O -1.32 2.08 -1.52; O 0.17 2.75 0.99; Ga -2.31 0.59 -2.07; O -3.28 0.66 -0.33; In 2.93 0.70 -1.50", "imaginary_wavenumber_cm⁻¹": 913}, "end": {"hydrogen_is": "a hydroxyl", "hydrogen": [{"nearest_O_Å": 0.994, "next_O_Å": 1.7, "between_those_O_Å": 2.68, "nearest_O's_metals": "Ga at 1.81 Å (4 O), In at 2.16 Å (5 O)", "Bader_charge_e": 0.63}]}, "end_over_the_start_eV": {"r²SCAN": 0.0, "HSE06": -0.01, "DD-PBE0": 0.0, "HISS": 0.05, "HSE06, relaxed": -0.01}, "barrier_eV": {"r²SCAN": 0.86, "HSE06": 0.89, "DD-PBE0": 0.9, "HISS": 1.0, "HSE06, relaxed": 0.88}, "barrier's_range_across_methods": {"eV": 0.14, "percent_of_their_mean": 15}, "zero-point_change_eV": -0.13, "rates": {"100 °C": {"prefactor_THz": 2500.0, "log10_of_the_rate_per_second": {"r²SCAN": 3.8, "HSE06": 3.4, "DD-PBE0": 3.2, "HISS": 1.9, "HSE06, relaxed": 3.4}, "range_in_decades": 1.9, "H's_rate_over_D's": 4.6}, "250 °C": {"prefactor_THz": 700.0, "log10_of_the_rate_per_second": {"r²SCAN": 6.6, "HSE06": 6.3, "DD-PBE0": 6.2, "HISS": 5.2, "HSE06, relaxed": 6.3}, "range_in_decades": 1.3, "H's_rate_over_D's": 2.9}, "400 °C": {"prefactor_THz": 380.0, "log10_of_the_rate_per_second": {"r²SCAN": 8.1, "HSE06": 7.9, "DD-PBE0": 7.8, "HISS": 7.1, "HSE06, relaxed": 7.9}, "range_in_decades": 1.0, "H's_rate_over_D's": 2.3}}}, {"hop": "the proton moves to another O", "saddles_on_the_way": 1, "H_moves_Å": [1.85], "film's_change": {"furthest_move": "O by 0.38 Å"}, "saddle": {"its_unstable_mode_moves_most": "H", "hydrogen": [{"nearest_O_Å": 1.204, "next_O_Å": 1.27, "between_those_O_Å": 2.39, "nearest_O's_metals": "In at 2.12 Å (6 O), In at 2.14 Å (5 O), In at 2.20 Å (6 O)", "Bader_charge_e": 0.6}], "atoms_within_3.5_Å_of_the_moving_H_xyz": "H 0.00 0.00 0.00; O 0.46 -1.09 -0.20; O -0.28 0.94 0.81; In 0.33 -0.90 1.92; In -2.42 0.48 0.75; O -2.15 0.80 -1.26; In 2.20 -0.60 -1.32; O -1.70 -1.27 1.68; O 0.80 0.54 -2.54; In 1.13 2.52 0.69; O 2.66 1.24 -0.10; In -0.84 1.89 -2.48; O -1.57 -1.74 -2.30; O 2.43 -0.85 2.07; In 0.36 -3.18 -0.91; Ga -0.22 -0.90 -3.31", "imaginary_wavenumber_cm⁻¹": 1113}, "end": {"hydrogen_is": "a hydroxyl", "hydrogen": [{"nearest_O_Å": 0.986, "next_O_Å": 1.8, "between_those_O_Å": 2.65, "nearest_O's_metals": "In at 2.20 Å (6 O), In at 2.22 Å (5 O), In at 2.42 Å (5 O)", "Bader_charge_e": 0.6}]}, "end_over_the_start_eV": {"r²SCAN": 0.48, "HSE06": 0.43, "DD-PBE0": 0.44, "HISS": 0.42, "HSE06, relaxed": 0.42}, "barrier_eV": {"r²SCAN": 0.97, "HSE06": 0.96, "DD-PBE0": 0.97, "HISS": 1.01, "HSE06, relaxed": 0.94}, "barrier's_range_across_methods": {"eV": 0.07, "percent_of_their_mean": 8}, "zero-point_change_eV": -0.11, "rates": {"100 °C": {"prefactor_THz": 840.0, "log10_of_the_rate_per_second": {"r²SCAN": 1.8, "HSE06": 2.0, "DD-PBE0": 1.8, "HISS": 1.2, "HSE06, relaxed": 2.2}, "range_in_decades": 1.0, "H's_rate_over_D's": 5.6}, "250 °C": {"prefactor_THz": 220.0, "log10_of_the_rate_per_second": {"r²SCAN": 5.0, "HSE06": 5.1, "DD-PBE0": 5.0, "HISS": 4.6, "HSE06, relaxed": 5.3}, "range_in_decades": 0.7, "H's_rate_over_D's": 3.1}, "400 °C": {"prefactor_THz": 120.0, "log10_of_the_rate_per_second": {"r²SCAN": 6.8, "HSE06": 6.9, "DD-PBE0": 6.8, "HISS": 6.5, "HSE06, relaxed": 7.0}, "range_in_decades": 0.6, "H's_rate_over_D's": 2.4}}}]}, {"charge": "−1", "start": {"hydrogen_is": "H on metal", "hydrogen": [{"nearest_O_Å": 2.382, "its_metals": "Ga at 1.69 Å (4 O), In at 2.19 Å (5 O)", "Bader_charge_e": -0.48}]}, "search": "43 relaxations at neighbouring places, 12 NEBs and 18 saddles", "ionising": "It can give electrons to the conduction band, as it becomes a hydroxyl. In r²SCAN the lowest such way found has its top 0.50 eV over the start. That is only an upper bound, and has no rate, since the band lies well over its true edge at this k-point.", "hops": [{"hop": "H moves among the metals", "saddles_on_the_way": 3, "H_moves_Å": [3.04], "film's_change": {"furthest_move": "O by 0.90 Å", "move_over_0.5_Å": "2 O and 1 Ga", "bonds_broken": "4 In–O and 2 Ga–O", "bonds_made": "1 Ga–O"}, "saddle": {"its_unstable_mode_moves_most": "H", "hydrogen": [{"nearest_O_Å": 2.11, "its_metals": "Ga at 1.64 Å (5 O), In at 2.19 Å (6 O)", "Bader_charge_e": -0.47}], "atoms_within_3.5_Å_of_the_moving_H_xyz": "H 0.00 0.00 0.00; Ga -1.49 0.67 -0.17; O 1.89 -0.79 0.51; In 1.75 0.65 -1.15; O -0.65 1.60 -1.67; In -0.42 -1.84 1.60; O -1.99 -0.49 1.41; O -1.16 2.15 1.14; O -2.17 -0.68 -1.53; O 0.73 -0.59 -2.59; O 0.69 -0.42 2.88; O 2.23 1.88 1.09; Ga 2.40 0.25 2.07; In -1.22 0.83 2.91; O -0.84 -3.19 -0.02; In -1.29 0.17 -3.23", "imaginary_wavenumber_cm⁻¹": 124}, "end": {"hydrogen_is": "H on metal", "hydrogen": [{"nearest_O_Å": 2.324, "its_metals": "In at 1.81 Å (4 O), Ga at 1.83 Å (5 O)", "Bader_charge_e": -0.43}]}, "end_over_the_start_eV": {"r²SCAN": 0.18, "HSE06": -0.01, "DD-PBE0": -0.02, "HISS": -0.26}, "barrier_eV": {"r²SCAN": 0.33, "HSE06": 0.25, "DD-PBE0": 0.25, "HISS": 0.11}, "barrier's_range_across_methods": {"eV": 0.22, "percent_of_their_mean": 96}, "repeats": [{"method": "r²SCAN in VASP 6.6.1, with its usual PAW potentials (In_d, Ga_d, Zn, O and H), at 600 eV and at the same k-point and structures. Where a filled level lies within 0.5 eV of the conduction edge, the lower of a singlet and a triplet is taken. A charged cell's PBEsol start warns of BRMIX, as it begins from neutral atoms.", "barrier_eV": 0.4}], "zero-point_change_eV": 0.03, "other_saddles_that_slow_it": [{"over_r²SCAN's_highest_eV": {"r²SCAN": -0.01, "HSE06": 0.01, "DD-PBE0": 0.01, "HISS": 0.08}, "imaginary_wavenumber_cm⁻¹": 126, "zero-point_change_eV": -0.01, "prefactor_THz": {"100 °C": 1.4, "250 °C": 1.3, "400 °C": 1.3}}], "rates": {"100 °C": {"prefactor_THz": 0.23, "log10_of_the_rate_per_second": {"r²SCAN": 6.9, "HSE06": 7.9, "DD-PBE0": 8.0, "HISS": 9.4}, "range_in_decades": 2.5, "H's_rate_over_D's": 1.0}, "250 °C": {"prefactor_THz": 0.29, "log10_of_the_rate_per_second": {"r²SCAN": 8.2, "HSE06": 9.0, "DD-PBE0": 9.0, "HISS": 10.1}, "range_in_decades": 1.8, "H's_rate_over_D's": 1.0}, "400 °C": {"prefactor_THz": 0.32, "log10_of_the_rate_per_second": {"r²SCAN": 9.0, "HSE06": 9.5, "DD-PBE0": 9.6, "HISS": 10.4}, "range_in_decades": 1.4, "H's_rate_over_D's": 1.0}}, "notes": ["At the end, relaxing in HSE06 led to another structure, with a move of 0.8 Å, so that has no value.", "Its rates, and H's over D's (in r²SCAN), count the other saddle given too, while the barrier and the prefactor beside them are those of r²SCAN's highest alone. A height over it is from single points at both saddles, as the search left them, with spin tested only at a narrow gap."]}, {"hop": "H moves among the metals", "saddles_on_the_way": 1, "H_moves_Å": [3.47], "film's_change": {"furthest_move": "O by 0.80 Å", "move_over_0.5_Å": "2 O and 2 Ga", "bonds_broken": "2 In–O and 1 Ga–O", "bonds_made": "1 Ga–O"}, "saddle": {"its_unstable_mode_moves_most": "H", "hydrogen": [{"nearest_O_Å": 2.237, "its_metals": "Ga at 1.56 Å (4 O)", "Bader_charge_e": -0.39}], "atoms_within_3.5_Å_of_the_moving_H_xyz": "H 0.00 0.00 0.00; Ga 0.25 0.91 -1.25; Ga -0.63 -1.23 1.73; O 2.01 0.94 -0.25; O -1.94 0.10 1.15; O -1.45 0.07 -1.85; O -0.61 -2.36 0.26; O 0.40 0.26 2.46; Ga 1.71 1.30 1.49; In -2.15 -1.77 -0.93; O 0.50 2.83 1.38; O -0.14 2.75 -1.64; In -1.25 1.55 2.61; O 1.44 1.13 -2.80", "imaginary_wavenumber_cm⁻¹": 192}, "end": {"hydrogen_is": "H on metal", "hydrogen": [{"nearest_O_Å": 2.511, "its_metals": "Ga at 1.63 Å (4 O), In at 2.38 Å (6 O)", "Bader_charge_e": -0.46}]}, "end_over_the_start_eV": {"r²SCAN": -0.1, "HSE06": -0.16, "DD-PBE0": -0.16, "HISS": -0.27}, "barrier_eV": {"r²SCAN": 0.61, "HSE06": 0.62, "DD-PBE0": 0.62, "HISS": 0.62}, "barrier's_range_across_methods": {"eV": 0.01, "percent_of_their_mean": 1}, "zero-point_change_eV": -0.01, "rates": {"100 °C": {"prefactor_THz": 5.3, "log10_of_the_rate_per_second": {"r²SCAN": 4.5, "HSE06": 4.4, "DD-PBE0": 4.3, "HISS": 4.3}, "range_in_decades": 0.1, "H's_rate_over_D's": 1.0}, "250 °C": {"prefactor_THz": 5.9, "log10_of_the_rate_per_second": {"r²SCAN": 6.9, "HSE06": 6.8, "DD-PBE0": 6.8, "HISS": 6.8}, "range_in_decades": 0.1, "H's_rate_over_D's": 1.0}, "400 °C": {"prefactor_THz": 6.3, "log10_of_the_rate_per_second": {"r²SCAN": 8.2, "HSE06": 8.2, "DD-PBE0": 8.2, "HISS": 8.2}, "range_in_decades": 0.1, "H's_rate_over_D's": 1.1}}, "notes": ["At the saddle, relaxing in HSE06 led to another structure, with a move of 0.8 Å, so that has no value."]}], "notes": ["At the start, relaxing in HSE06 led to another structure, with a move of 1.0 Å, so that has no value."]}], "note_on_the_runs": "A run of rough relaxations has up to four, with the time of all and the steps of the longest.", "run_times": ["rough r²SCAN relaxations of a search, in our DFT code, 17 runs (181 atoms): 149 to 604 s each on 8 vCPUs (AMD EPYC, Intel Xeon).", "rough r²SCAN bands, with their saddles and descents, in our DFT code, 40 runs (181 atoms): 166 to 1,977 s each on 8 vCPUs (AMD EPYC).", "r²SCAN saddle search and single point, in our DFT code, 6 runs (181 atoms): 218 to 583 s each on 8 vCPUs (AMD EPYC).", "single points in HSE06, DD-PBE0, HISS, with the search for lower states, in our DFT code, 10 runs (181 atoms): 38 to 103 s each on one H200.", "HSE06 saddle search and single point, in our DFT code, 5 runs (181 atoms): 28 to 71 s each on one H200.", "r²SCAN relaxation and single point, in our DFT code, 5 runs (181 atoms): 173 to 263 s each on 8 vCPUs (AMD EPYC).", "HSE06 relaxation and single point, in our DFT code, 5 runs (181 atoms): 21 to 24 s each on one H200.", "the whole cell's rough r²SCAN force constants, by finite differences, in our DFT code, 7 runs (181 atoms): 199 to 212 s each on one H200.", "the whole cell's rough r²SCAN force constants, by finite differences, in our DFT code, 2 runs (181 atoms): 248 to 270 s each on one H100.", "single points in r²SCAN, HSE06, DD-PBE0, HISS, with the search for lower states, in our DFT code, 3 runs (181 atoms): 45 to 49 s each on one H100."]}